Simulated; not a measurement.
{"formula": "Co2GeO4", "space_group": "R-3m", "property": "quasiparticle band gap", "method": {"name": "G₀W₀ from r²SCAN, without phonons or spin–orbit coupling, but for the values that name the coupling", "program": "VASP 6.6.1", "known_error": "In our tests on 16 magnetic insulators of 3d metals, G₀W₀ from r²SCAN missed the measured gap, mostly an optical one, by 0.35 eV on average and by 1.1 at worst, and was usually too narrow."}, "notes": ["The d orbitals of Co are filled as in the ground state, but neither r²SCAN nor G₀W₀ has a U.", "Whether the gap is direct is judged in the zone of the magnetic cell, which is twice as large as the crystal's primitive cell and folds its bands.", "VASP gives the quasiparticle levels, in the ground state's magnetic order, and our own scripts extrapolate them in k-points and basis and interpolate them between k-points.", "The remaining notes are on the crystal's structure and ground state.", "r²SCAN+U can choose the wrong magnetic order, or give one to a crystal that really has none.", "With a U, an order of the d orbitals can distort a crystal far more than it really does."], "caution": "Some of these results are doubtful; see the notes after them.", "values": {"band_gap_eV": 2.18, "gap_type": "direct, or nearly so", "least_direct_gap_eV": 2.18, "numerical_error_eV": 0.18, "band_gap_with_spin_orbit_eV": 2.18, "band_gap_in_r²SCAN_eV": 0.91, "quasiparticle_weight_at_valence_top": 0.63, "quasiparticle_weight_at_conduction_bottom": 0.65}, "measured": ["Measured on Co2GeO4 (Fd-3m): band gap 3.16 eV (diffuse reflectance)."], "structure": {"cell": {"a": 5.897, "c": 14.423}, "sites": [["Co", "3a", 0, 0, 0], ["Co", "9d", 0.5, 0, 0.5], ["Ge", "6c", 0, 0, 0.3756], ["O", "6c", 0, 0, 0.2525], ["O", "18h", 0.1645, 0.8355, 0.5833]], "relaxed_in": "r²SCAN+U (U = 2.3 eV on Co)", "starting_structure": "a calculated one from the Materials Project"}, "ground_state": {"method": "r²SCAN+U", "program": "our DFT code", "energy_above_hull_meV_per_atom": 0, "band_gap_eV": 2.32, "magnetic_order": "antiferromagnetic"}, "notes_on_the_results": {"notes": ["Other k-points, in another valley or along a flat band, lie so near an edge in energy that whether the gap is direct is too close to tell.", "By their charge within the atoms' spheres, the states at the top are 88% Co d, and those at the bottom 73% Co d. In these runs r²SCAN's own gap is 0.91 eV. The electrons' permittivity ε∞, in the RPA on r²SCAN's orbitals, is 5.2 on the finest mesh. The quasiparticles' weights Z are 0.63 at the top and 0.65 at the bottom.", "Convergence: meshes of 3 and 8 k-points, with the screening and the empty bands cut off at 100 eV, put the two edge states 2.47 eV apart. Extrapolating the mesh changes that by 0.00 eV, and extrapolating the basis by −0.29 eV. These steps are numerical, and only their sum is G₀W₀'s gap. The basis's effect was found on a coarse mesh, in the chemical cell with parallel spins, with cutoffs of up to 380 eV, and carried to these states by a fit on their orbitals. The gap's numerical error is about ±0.18 eV, mostly from the basis.", "With spin–orbit coupling and the spins along c, the gap is 2.18 eV. The shifts are those of like states in self-consistent r²SCAN+U, at the edges' k-points and others near them in energy. That run has a U of 4 eV, starts from the collinear filling of the d orbitals, and tries no other.", "The remaining notes are on the crystal's structure and ground state.", "The crystal's structure is within 0.1 Å of space group Fd-3m.", "The crystal's relaxation began in space group Fd-3m with 14 atoms in the primitive cell, and didn't keep that symmetry."]}, "run_times": {"this_property": ["Our DFT code, r²SCAN+U single point with band energies (28 atoms, 192 k-points, bands at 1 k-point, spin-polarised): 72 s on 16 vCPUs (Intel Xeon)."]}}